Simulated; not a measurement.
{"formula": "MoFe2P12", "space_group": "Pbcn", "property": "doping limits", "method": {"name": "r²SCAN supercells of the charged native defects, at one k-point, corrected for their size, and set against HSE06's band edges", "program": "VASP 6.6.1, with our DFT code for the band edges and the permittivity, and pydefect 0.10.1 for the correction", "known_error": "Where two crystals' limits differed by 0.75 eV or more, the one with the lower value had reached the higher measured carrier density in 26 of 26 p-type pairs, mostly against three oxides, and 36 of 47 n-type ones, and in wide gaps the limits can be too hopeful by 0.7 eV or more."}, "notes": ["A limit is the Fermi level at which the first of these native defects costs nothing, and says nothing of whether a dopant dissolves or is shallow.", "The remaining notes are on the crystal's structure and ground state.", "r²SCAN puts the magnetic metals Cr, Fe and Co too low in energy beside many of their compounds, so one that has been made can seem unstable, most of all where that element is among its competing phases."], "caution": "The crystal's structure or ground state is in some doubt; see the notes after the results.", "values": {"host_band_gap_eV": 0.64, "p_type_limit_above_valence_band_eV": -0.08, "n_type_limit_below_conduction_band_eV": -1.18, "growth_for_these_limits": "the best for each doping"}, "structure": {"cell": {"a": 13.734, "b": 5.676, "c": 11.102}, "sites": [["Mo", "4c", 0, 0.1001, 0.25], ["Fe", "8d", 0.1505, 0.3961, 0.5417], ["P", "8d", 0.0081, 0.2461, 0.6012], ["P", "8d", 0.0872, 0.4381, 0.3559], ["P", "8d", 0.0917, 0.235, 0.0609], ["P", "8d", 0.1686, 0.016, 0.8044], ["P", "8d", 0.1893, 0.3807, 0.7295], ["P", "8d", 0.2025, 0.0315, 0.5002]], "relaxed_in": "r²SCAN", "starting_structure": "a measured one from the Crystallography Open Database"}, "ground_state": {"method": "r²SCAN", "program": "our DFT code", "energy_above_hull_meV_per_atom": 3, "magnetic_order": "none"}, "notes_on_the_results": {"notes": ["The limits are from vacancies of Mo, Fe and P; interstitial Mo, Fe and P; the antisites Mo on Fe, Mo on P, Fe on Mo, Fe on P, P on Mo and P on Fe. Of the sites of P, only three were calculated. Net charges are in brackets, with any spin. The elements' usual charges are no guide here, so each is taken with its electrons paired at growing charges of both signs, up to one that is too great for it, and beyond 4 only as far as its ions' full charges lead. Unpaired electrons are tried where one of those states has a level for them. A listed state needn't be the defect's stable one anywhere in the gap, and at a high charge may include carriers that the host traps beside it. High spins are tried on an added Fe atom, but seldom on those around a defect. A defect that rebuilds its bonds in a way that wasn't calculated may cost less, which would make a limit too hopeful. The supercell has 120 atoms, and its images lie 11.4 Å apart. There, at one mean-value k-point, away from Γ, VASP relaxed 209 defect structures with PBEsol, and then, with r²SCAN, each defect's best at each charge that it held. A relaxation stops, often at its first step in the second functional, once it is predicted to gain under 4 meV more in the first or 8 meV in the second, and that gain is counted. One that runs out of steps may have up to 50 meV left. The size correction (after Kumagai and Oba) uses a static permittivity of 23 to 24 by axis, from our DFT code's perturbation theory with r²SCAN. That functional gives this crystal a direct gap of only 0.53 eV, so the permittivity is a rough one, from a coarse k-mesh that avoids the points of high symmetry.", "Aligned by the mean electrostatic potential, HSE06's valence-band top lies 0.47 eV below r²SCAN's, and its conduction-band bottom 0.06 eV above r²SCAN's, whose gap is 0.10 eV with the supercell's settings. HSE06 may make the gap of a non-magnetic compound of Fe far too wide, as it does that of pyrite, FeS₂, by over 1 eV, and the limits then too deep. The chemical potentials are bounded by the crystal's competing phases, calculated in our DFT code with r²SCAN at 0 K. Any lower form of its own formula is ignored. These energies put the crystal 3 meV per atom above its competing phases of other formulas, which is within the functional's error, so it is taken as level with them, which narrows the chemical potentials' range or fixes them.", "p-type limit: −0.08 eV, counted from the valence-band top into the gap, and so inside the band. Only with the Fermi level there would P on Fe (3+) cost nothing. By HSE06's edges that is too near the edge to tell whether p-type doping is hindered. This is with chemical potentials, counted from the elements at 0 K, of −1.37 eV for Mo, −1.15 eV for Fe and −0.15 eV for P, in equilibrium with solid FeP₄ from the Materials Project, solid MoP₄ from the Materials Project and solid MoP₂ from the Materials Project.", "In that growth, with the Fermi level at the valence-band top, the formation energies, in the order in which the donors would pin it, are 0.23 eV for P on Fe (3+), 2.29 eV for interstitial Mo (4+), 1.42 eV for Fe on Mo (2+), 2.24 eV for interstitial Mo (3+, spin 1/2), 1.82 eV for Mo on Fe (2+), 1.93 eV for interstitial Fe (2+), 3.22 eV for interstitial P (3+), 3.32 eV for P on Mo (3+), 2.40 eV for interstitial Mo (2+), 2.55 eV for interstitial P (2+, spin 1/2), 1.72 eV for Fe on Mo (+, spin 1/2), 3.45 eV for P on Mo (2+, spin 1/2), 1.91 eV for interstitial Fe (+, spin 3/2), 2.82 eV for P on Mo (+), 2.90 eV for Mo on P (+), 3.01 eV for interstitial P (+), 3.39 eV for the P vacancy (+), 3.41 eV for Fe on P (+) and 3.84 eV for the Fe vacancy (+, spin 1/2). Where a defect costs more at a greater charge, by these energies it never takes that charge with the Fermi level in the gap. P on Fe (3+) has 6 P at 2.31 to 2.45 Å, where Fe had 6 P at 2.15 to 2.25 Å.", "n-type limit: −1.18 eV, counted from the conduction-band bottom into the gap, and so inside the band. Only with the Fermi level there would the Mo vacancy (4−) and the P vacancy (3−) cost nothing. This is with chemical potentials, counted from the elements at 0 K, of −1.97 eV for Mo, −1.76 eV for Fe and 0.00 eV for P, in equilibrium with solid FeP₄ from the Materials Project and solid MoP₄ from the Materials Project.", "In that growth, with the Fermi level at the conduction-band bottom, the formation energies, in the order in which the acceptors would pin it, are 4.72 eV for the Mo vacancy (4−), 3.54 eV for the P vacancy (3−), 4.11 eV for the Mo vacancy (3−, spin 1/2), 2.90 eV for the Fe vacancy (2−), 4.41 eV for Fe on P (3−), 3.00 eV for the P vacancy (2−, spin 1/2), 3.18 eV for Mo on Fe (2−), 3.63 eV for the Mo vacancy (2−), 3.92 eV for Fe on P (2−, spin 1/2), 2.72 eV for the Fe vacancy (−, spin 1/2), 2.72 eV for Mo on Fe (−, spin 1/2), 2.86 eV for the P vacancy (−, spin 1), 2.91 eV for P on Mo (−), 3.47 eV for the Mo vacancy (−, spin 1/2), 3.66 eV for Fe on P (−, spin 1) and 4.31 eV for Mo on P (−). Where a defect costs more at a greater charge, by these energies it never takes that charge with the Fermi level in the gap. Around the Mo vacancy (4−), its 8 nearest P (at first 2.48 to 2.57 Å away) move by under 0.05 Å on average.", "The Mo vacancy (2+), the Mo vacancy (+), the Fe vacancy (2+), the P vacancy (3+), the P vacancy (2+), interstitial Mo (6+), interstitial Mo (5+), interstitial Fe (4+), interstitial Fe (3+), Mo on Fe (4+), Mo on Fe (3+), Mo on P (3+), Mo on P (2+), Fe on Mo (4+), Fe on Mo (3+), Fe on P (3+) and Fe on P (2+) are left out, since each doesn't hold that charge here, and takes electrons from the valence band or from distant atoms. P on Fe (+), the Mo vacancy (6−), the Mo vacancy (5−), the Fe vacancy (4−), the Fe vacancy (3−), interstitial Mo (2−), interstitial Mo (−), interstitial Fe (2−), interstitial Fe (−), interstitial P (−), Mo on Fe (4−), Mo on Fe (3−), Mo on P (3−), Mo on P (2−), Fe on Mo (2−), Fe on Mo (−), P on Mo (3−), P on Mo (2−) and P on Fe (−) are left out, since each doesn't hold that charge here, and gives electrons to the conduction band or to distant atoms. Whether a defect holds a charge was tested only in PBEsol or r²SCAN, so a state that is left out might be held with the Fermi level between r²SCAN's band edge and HSE06's. Both limits lie beyond r²SCAN's own band edges, so such a state could pin the Fermi level sooner. A hole or an electron in a wide orbital that is made of a band's own states is taken to move with that band's edge from r²SCAN to HSE06. The formation energies above include that change, which is 0.95 eV for the Fe vacancy (+, spin 1/2), 0.95 eV for the P vacancy (+), 0.95 eV for interstitial P (3+), 0.95 eV for P on Mo (3+), 0.95 eV for P on Mo (2+, spin 1/2), 0.25 eV for the Mo vacancy (4−), 0.13 eV for the Mo vacancy (3−, spin 1/2), 0.13 eV for the P vacancy (3−), 0.13 eV for Mo on Fe (2−) and 0.13 eV for P on Mo (−). Far inside a band, a charge state that wasn't calculated can form first. So may one that the defect doesn't hold at the band's edge. Such a limit can therefore be too hopeful, by up to about 1 eV.", "The remaining notes are on the crystal's structure and ground state.", "In r²SCAN, a gap as narrow as this crystal's is often half the real one, or less."]}, "run_times": {"this_property": ["Our DFT code, r²SCAN single point (60 atoms, 12 k-points): 29 s on 4 vCPUs (AMD EPYC).", "Our DFT code, HSE06 single point with band energies (60 atoms, 8 k-points, bands at 2 k-points): 6.2 min on 32 vCPUs (AMD EPYC).", "Our DFT code, r²SCAN single point with band energies (60 atoms, 45 k-points, bands at 4 k-points): 18 s on 16 vCPUs (AMD EPYC).", "Our DFT code, r²SCAN DFPT permittivity and Born charges with their ground state (60 atoms, 12 k-points): 30 min on 16 vCPUs (AMD EPYC).", "Our DFT code, r²SCAN DFPT Γ-point phonons with their ground state (60 atoms, 12 k-points): 11 h on 16 vCPUs (AMD EPYC).", "pydefect, finite-size charge corrections, 249 runs: 2 to 5 s each on 4 vCPUs, summing to 12 min.", "Its runs, timed or not, include those on the perfect crystal, and any on an element, but not those behind its hull of competing phases."]}}